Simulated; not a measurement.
{"formula": "ScTi2P", "space_group": "Cmcm", "property": "optical response and colour of a metal", "method": {"name": "r²SCAN", "program": "dft", "known_error": "In our tests on 21 metals, its reflectance near 633 nm missed the measured one by 4 percentage points in the median, but by 19 to 28 in copper, TiN and AuAl₂, and in an earlier test by 38 in VN."}, "notes": ["The spectrum is that of independent particles, without local fields or spin–orbit coupling. The free electrons' damping isn't calculated, but taken as 0.1 eV. The transitions between bands are smeared by 0.1 eV, and their lifetimes, which would smooth peaks and dips, are left out.", "A reflectance is a flat surface's at normal incidence, and the colour is that of its mirror reflection in daylight. They and ε are means over polarisations. The film is free-standing and has that mean ε, and the sunlight is AM1.5G. The sphere is far smaller than the wavelength, and a value for a range is a mean over photon energy. The dip is the lowest clear local minimum from 390 to 750 nm, and its place is only rough.", "These are the figures of the magnetic order that is given, and can change much with that order. The plasma energy and colour can be far off if the moments are false.", "The lowest plasmon is taken as the first energy at which ε₁ rises through zero with an ε₂ under 2, or under 5 if that zero is sharp. The strongest peak of energy loss can lie far higher. Over 8 eV ε₁ often grazes zero, so the plasmon can be many eV wide, and another zero could have counted. Its energy hasn't been tested against measurement.", "The remaining notes are on the crystal's structure and ground state.", "r²SCAN can give a metal moments that are too large, or that the real one lacks, and can choose the wrong order."], "caution": "The crystal's structure or ground state is in some doubt; see the notes after the results.", "structure": {"cell": {"a": 3.541, "b": 9.958, "c": 7.751}, "sites": [["Sc", "4c", 0, 0.0572, 0.25], ["Ti", "8f", 0, 0.3549, 0.0479], ["P", "4c", 0, 0.7667, 0.25]], "relaxed_in": "r²SCAN", "starting_structure": "a calculated one from the Alexandria database"}, "values": {"unscreened_plasma_energy_of_free_electrons_eV": 2.35, "least_unscreened_plasma_energy_over_polarisations_eV": 2.06, "polarisation_of_plasmon_and_onset": "along c", "lowest_plasmon_eV": 17.72, "interband_onset_eV": null, "reflectance_percent": {"450 nm": 44, "550 nm": 45, "633 nm": 51, "650 nm": 51}, "permittivity_at_633_nm": {"ε1": 0.58, "ε2": 17}, "dip_in_reflectance": {"wavelength_nm": 470, "reflectance_percent": 42}, "interband_ε2": {"0.5 eV": 37, "0.75 eV": 38, "1 eV": 36, "1.25 eV": 31, "1.5 eV": 24, "2 eV": 16, "3 eV": 14, "5 eV": 8.1}, "colour_CIELAB": {"L*": 73, "a*": 5, "b*": 2, "C*": 5}, "sunlight_absorbed_by_an_opaque_piece_percent": 48, "daylight_through_a_10_nm_film_percent": 32, "width_of_hyperbolic_range_eV": 0.0, "absorption_of_a_small_sphere_in_water_um2_per_um3": {"400 to 700 nm": 16, "700 to 1350 nm": 5.3}, "mean_interband_ε2_from_800_to_2500_nm": 33}, "ground_state": {"method": "r²SCAN", "program": "dft", "energy_above_hull_meV_per_atom": 51, "magnetic_order": "ferromagnetic", "kind_of_order_is_decided_in_this_method": false}, "notes_on_the_results": {"notes": ["The free electrons' plasma energy is 2.35 eV (2.4 along a, 2.1 along b and 2.6 along c). The plasmon is given for light polarised along c, where the crystal conducts best. That polarisation's ε₁ first rises through zero at 0.32 eV, but with an ε₂ of 49 that is too damped to count as a plasmon. The lowest zero that is sharp, or has little loss, is the plasmon at 17.72 eV. By axis, the lowest plasmons are: 7.30 eV (a zero at 0.30 eV is too damped) along a, none under 8 eV (a zero at 0.30 eV is too damped) along b and none under 8 eV (a zero at 0.32 eV is too damped) along c.", "Up to 8 eV, the mean ε₂ of the transitions between bands has a local peak of 39 at 0.8 eV. For light polarised along c, the ε₂ of the transitions between bands is already over 1 at 0.3 eV, the lowest energy that is looked at, so no onset is given. A clear window, in which it stays under 1 just above the plasmon, is looked for only where the plasmon lies under 5 eV.", "At 633 nm, by axis, ε is 1.2 + 16i along a, −4.3 + 18i along b and 4.8 + 18i along c. Depending on the polarisation, it reflects 48% along a, 57% along b and 48% along c, a contrast of 8 points by the unrounded values.", "The absorption of a small sphere of it in water has no strong, clear peak between 0.5 and 5 eV, but rises to 58 μm² per μm³ by 5 eV. The sphere's plasmon needs ε₁ near −3.5 and a small ε₂.", "From 3.57 eV to 6.07 eV, ε₁ is negative for one polarisation and positive for another, and that is the widest of several such stretches. But to count as hyperbolic it has to be larger in size than ε₂ in both, and no such range is 0.05 eV wide. Within that stretch it comes nearest at 4.21 eV, where ε is −2.3 + 10i along a, 1.9 + 8.9i along b and 1.5 + 11i along c.", "The remaining notes are on the crystal's structure and ground state.", "The magnetic order is undecided, since the lowest states are too close to rank with confidence."]}, "run_times": {"this_property": ["r²SCAN single point with independent-particle optics (8 atoms, 800 k-points, 400-point k-mesh for the optics, 113 bands, k·p interpolation between the k-points, spin-polarised): 55 s on 16 vCPUs (AMD EPYC)."]}}